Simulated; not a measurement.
{"formula": "CaLaYAg", "space_group": "P4mm", "property": "electric field gradients and quadrupole couplings", "method": {"name": "r²SCAN", "program": "dft", "known_error": "These runs use the DFT code's usual PAW data, as the ground state did."}, "notes": ["The gradients are for atoms at rest. Vzz is the tensor's principal value of largest size. A coupling is the size of eQVzz/h, for the isotope's tabulated quadrupole moment Q (Stone, IAEA, INDC(NDS)-0833, 2021).", "The remaining notes are on the crystal's structure and ground state.", "r²SCAN can give a metal moments that are too large, or that the real one lacks, and can choose the wrong order."], "caution": "Some of these results are doubtful; see the notes after them.", "values": {"sites": {"Ca": {"Vzz_1e21_V_per_m2": -1.1, "asymmetry": 0.3, "isotope": "43Ca", "quadrupole_coupling_size_MHz": 1.08, "highest_NQR_line_MHz": 0.23}, "La": {"Vzz_1e21_V_per_m2": -5.85, "asymmetry": 0.42, "Vzz_axis": "along c", "isotope": "139La", "quadrupole_coupling_size_MHz": 29.1, "highest_NQR_line_MHz": 6.13}, "Y": {"Vzz_1e21_V_per_m2": 2.9, "asymmetry": 0.12}, "Ag": {"Vzz_1e21_V_per_m2": -1.1, "asymmetry": 0.26}}}, "structure": {"cell": {"a": 3.683, "c": 9.277}, "sites": [["Ca", "1a", 0, 0, 0], ["La", "1b", 0.5, 0.5, 0.3314], ["Y", "1a", 0, 0, 0.6129], ["Ag", "1b", 0.5, 0.5, 0.7913]], "relaxed_in": "r²SCAN", "starting_structure": "a calculated one from the Alexandria database"}, "ground_state": {"method": "r²SCAN", "program": "dft", "energy_above_hull_meV_per_atom": null, "magnetic_order": "ferrimagnetic", "kind_of_order_is_decided_in_this_method": false}, "notes_on_the_results": {"notes": ["At Ca, Y and Ag, a coarser mesh of k-points may change the gradient by up to a quarter, or by 0.04 × 10²¹ V/m² where it is small.", "The gradients are those of the magnetic state, whose order, uneven filling of the orbitals or slight distortion can give a site a gradient or an asymmetry that the structure's symmetry forbids. Where it makes a site's atoms differ, the largest is given. Vzz runs from −1.10 to −0.68 at Ca and from +2.50 to +2.90 at Y. An NQR line leaves out the hyperfine field of that order, which would split it.", "The remaining notes are on the crystal's structure and ground state.", "The magnetic order is undecided, since a rougher run with opposed spins, which are slight within the atomic spheres, ended near or below parallel spins and wasn't followed up.", "In its magnetic order, a distortion shifts atoms by up to 0.03 Å, which is averaged out in the structure that is given.", "We don't give the energy above the hull, which is in doubt."]}, "run_times": {"this_property": ["r²SCAN single point with electric field gradients (16 atoms, 480 k-points, spin-polarised): 4.4 min on 16 vCPUs (Intel Xeon).", "r²SCAN single point with electric field gradients on a coarser k-mesh as a check (16 atoms, 240 k-points, spin-polarised): 6.5 min on 16 vCPUs (Intel Xeon).", "Together these used 2.9 vCPU-hours."]}}